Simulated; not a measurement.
{"formula": "CuAl2Cr3Se8", "space_group": "R3m", "property": "effective masses", "method": {"name": "r²SCAN without spin–orbit coupling or phonons, as the bare bands' conductivity masses, averaged over each edge's carriers at 300 K", "program": "The DFT code and BoltzTraP2 26.3.1", "known_error": "We have no test on magnets, whose masses depend strongly on the functional."}, "notes": ["A carrier's mass is the harmonic mean over directions.", "The distance to the next band is the least at one k-point, among the states within 0.1 eV of the edge.", "Spin–orbit coupling splits a degenerate valence top, and can make the holes' density-of-states mass lighter.", "The moments are held in their order, which a real crystal may have lost at 300 K. Another order, even of nearly the same energy, can halve or double a heavy mass.", "The remaining notes are on the crystal's structure and ground state.", "r²SCAN can choose the wrong magnetic order, or give one to a crystal that really has none."], "caution": "The crystal's structure or ground state is in some doubt; see the notes after the results.", "values": {"electron_mass_mₑ": 0.98, "electron_masses_by_direction_mₑ": {"in the ab plane": 0.69, "along c": 6.4}, "electron_density_of_states_mass_mₑ": 3.0, "effective_density_of_conduction_states_at_300_K_per_cm3": 1.3e+20, "distance_to_the_next_conduction_band_of_its_spin_eV": 0.03, "hole_mass_mₑ": 1.2, "hole_masses_by_direction_mₑ": {"in the ab plane": 1.0, "along c": 2.1}, "hole_density_of_states_mass_mₑ": 2.0, "effective_density_of_valence_states_at_300_K_per_cm3": 7e+19, "distance_to_the_next_valence_band_of_its_spin_eV": 0.0}, "structure": {"cell": {"a": 7.423, "c": 18.18}, "sites": [["Cu", "3a", 0, 0, 0], ["Al", "3a", 0, 0, 0.2502], ["Al", "3a", 0, 0, 0.6331], ["Cr", "9b", 0.1715, 0.8285, 0.4578], ["Se", "3a", 0, 0, 0.383], ["Se", "3a", 0, 0, 0.8677], ["Se", "9b", 0.1576, 0.8424, 0.7124], ["Se", "9b", 0.178, 0.822, 0.2069]], "relaxed_in": "r²SCAN", "starting_structure": "a calculated one, made by putting other elements into a structure from the Materials Project or the Crystallography Open Database and relaxing it with the learned potential PET-OMat"}, "ground_state": {"method": "r²SCAN", "program": "dft", "energy_above_hull_meV_per_atom": 7, "magnetic_order": "antiferromagnetic"}, "notes_on_the_results": {"notes": ["Two bands of one spin meet at the valence top.", "The magnetic cell is twice as large as the crystal's primitive cell. That folds the bands, so the next band can be the same one, brought from another wavevector.", "The remaining notes are on the crystal's structure and ground state.", "Without a U, the gap in r²SCAN of a compound with moments on an open d shell can be several times too narrow."]}, "run_times": {"this_property": ["r²SCAN single point with band energies, 7 runs (28 atoms, 64 k-points, spin-polarised): from 24 s (bands at 1 k-point) to 8.8 min (bands at 320 k-points) on 16 vCPUs (AMD EPYC), summing to 30 min.", "BoltzTraP2, band interpolation and Boltzmann transport (28 atoms, 20 bands, 394 irreducible k-points): 16 s on 4 vCPUs (AMD EPYC).", "Together these used 7.9 vCPU-hours."]}}